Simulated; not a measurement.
{"series": "interstitial H in a stack of Al₂O₃ on Ge(001), by its depth at interface 2, the lower (001) face of Ge under Al₂O₃", "what_changes": "its depth, and with it the local bonds and strain, and the potential of any built-in field, which in a glass is an accident of this small cell", "about": "These values are gathered from the members' own records, and the series may have further members that aren't given here. A pair of members is compared in the methods that have both. The methods disagree on it if two put it in opposite orders, each by more than any stated margin, and it's otherwise too close to tell if one is within that margin. Signs are counted likewise. A percentage is null where the mean size is within the margin. Agreement between methods doesn't show that they're right.", "quantities": [{"quantity": "the formation energy of charge −1, in eV, with atoms exchanged with their elements and the Fermi level at the valence edge of Ge", "methods_and_checks": ["Plane-wave PAW DFT, with waves that fade out about a cutoff of 510 eV and end at 561, the one k-point (¼, ¼, ¼) and 0.01 eV of Gaussian smearing. The meta-GGA r²SCAN and the screened hybrid HSE06 each relaxed all the atoms, at a fixed lattice. Each cell is a periodic stack of 200 to 350 atoms or so, and a charge's images are corrected for in a model of layered dielectrics. Each charge has the lowest form that a search found near that site with the charge kept at the defect. Where a level lies outside the stack's gap, one of its charges is only metastable, and may lie several eV over a form that gives its carrier to the bands. A layer's band edges are calculated apart, in the same functional on a k-mesh, and lined up by the potential at its inner atoms. They are the bulk material's, and lack a thin layer's confinement, though a monolayer's are those of the lone sheet. A crystal's have r²SCAN's shift from spin–orbit coupling, which nothing else has, and a glass's lie in the tails of its bands. Against 10 measured levels of dangling bonds at Si and SiC under SiO₂, HSE06 was 0.58 eV off on average (28% of the gap). That failed our check, as it did no better between like cases than predicting no change. On Si its +1/0 levels were on average 0.31 eV too low (28%), and its 0/−1 levels 0.13 eV too high (12%). On SiC those of a C adatom over a second-layer C, which may not be the measured centre, were 2.01 eV too high (62%). Against 46 measured levels of main-group defects in bulk crystals, placed in the middle of such stacks' channels, HSE06 gave a value for 43, and was 0.13 eV off on average (7% of the gap). That missed our marks, but beat predicting no change between like cases. Against 24 measured levels of transition metals placed likewise, HSE06 was 0.18 eV off on average (13% of the gap). That passed our check. Against 9 measured levels in insulators, which are less surely assigned, HSE06 gave a value for 7, and was 0.54 eV off on average (8% of the insulator's calculated gap), mostly too low. That missed our marks, but beat predicting no change between like cases. Against 36 measured valence offsets at insulators, HSE06 was 0.73 eV off on average (36% of their size), mostly too low. That missed our marks, but beat predicting no change between like cases. HSE06's isotropic hyperfine couplings were a median of 22% from 9 measured ones. That missed our marks, but beat predicting no change between like cases."], "members": [{"member": "5.1 Å into the amorphous Al₂O₃ from interface 1, the upper (001) face of Ge under Al₂O₃ (started beside O164)", "note": "In HSE06 these atoms have left their sites in the clean stack, by up to 1.5 Å: in charge +1, Al226. The energies and levels of such a charge include that rearrangement.", "HSE06": 2.26, "HISS": 2.53, "r²SCAN": 2.02}, {"member": "1.6 Å into the amorphous Al₂O₃ from interface 2, the lower (001) face of Ge under Al₂O₃ (started beside O112)", "note": "In HSE06's charge 0 the defect's rebonding has left Ge24 short of a bond, about 5 Å away and 3.5 Å into the Ge from interface 2, the lower (001) face of Ge under Al₂O₃. In charge 0 an unpaired electron is centred there. A carrier on such an atom counts as staying at the defect, but the place given and the model of the images don't follow it there. In HSE06's charge −1 the H is no atom or hydride, but still a proton on an anion, and each electron beyond charge +1 lies on the stack's own atoms beside it.", "HSE06": 0.25, "HISS": 0.39, "r²SCAN": 0.05}, {"member": "1.6 Å into the amorphous Al₂O₃ from interface 2, the lower (001) face of Ge under Al₂O₃ (started beside O108)", "note": "In HSE06's charge 0 and −1 the H is no atom or hydride, but still a proton on an anion, and each electron beyond charge +1 lies on the stack's own atoms beside it.", "HSE06": 0.25, "HISS": 0.39, "r²SCAN": 0.05}, {"member": "1.4 Å into the amorphous Al₂O₃ from interface 2, the lower (001) face of Ge under Al₂O₃ (started beside O127)", "note": "In HSE06's charge −1 the H is no atom or hydride, but still a proton on an anion, and each electron beyond charge +1 lies on the stack's own atoms beside it. A cell of twice the area moves HSE06's energy of charge −1 by +0.16 eV, so the values aren't converged to better than that.", "HSE06": 0.45, "HISS": 0.79, "r²SCAN": 0.24}, {"member": "1.0 Å into the Ge from interface 2, the lower (001) face of Ge under Al₂O₃ (started beside Ge2)", "HSE06": 0.93, "HISS": 1.14, "r²SCAN": 0.65}, {"member": "1.4 Å into the Ge from interface 2, the lower (001) face of Ge under Al₂O₃ (started beside Ge19)", "note": "In charge +1 the atoms ended in different forms in HSE06 and r²SCAN, so part of their difference is one of structure.", "HSE06": 1.5, "HISS": 1.76, "r²SCAN": 1.26}, {"member": "7.6 Å into the Ge from interface 2, the lower (001) face of Ge under Al₂O₃ (started beside Ge42)", "HSE06": 1.93, "HISS": 2.25, "r²SCAN": 1.71}], "agreement": {"margin": 0.05, "all methods": {"on_each_member's_sign": {"agree": 5, "disagree": 0, "too_close_to_tell": 2}, "on_each_pair's_order": {"agree": 20, "disagree": 0, "too_close_to_tell": 1}}, "HISS against HSE06": {"on_each_member's_sign": {"agree": 7, "disagree": 0}, "on_each_pair's_order": {"agree": 20, "disagree": 0, "too_close_to_tell": 1}, "mean_difference": 0.24, "mean_absolute_difference_as_percent_of_the_mean_size": 22.2, "mean_absolute_difference_in_changes_between_members_as_percent_of_their_mean_size": 9.8}, "r²SCAN against HSE06": {"on_each_member's_sign": {"agree": 5, "disagree": 0, "too_close_to_tell": 2}, "on_each_pair's_order": {"agree": 20, "disagree": 0, "too_close_to_tell": 1}, "mean_difference": -0.227, "mean_absolute_difference_as_percent_of_the_mean_size": 21.0, "mean_absolute_difference_in_changes_between_members_as_percent_of_their_mean_size": 3.4}}}, {"quantity": "the level +1/−1, in eV over the valence edge of Ge", "methods_and_checks": ["Plane-wave PAW DFT, with waves that fade out about a cutoff of 510 eV and end at 561, the one k-point (¼, ¼, ¼) and 0.01 eV of Gaussian smearing. The meta-GGA r²SCAN and the screened hybrid HSE06 each relaxed all the atoms, at a fixed lattice. Each cell is a periodic stack of 200 to 350 atoms or so, and a charge's images are corrected for in a model of layered dielectrics. Each charge has the lowest form that a search found near that site with the charge kept at the defect. Where a level lies outside the stack's gap, one of its charges is only metastable, and may lie several eV over a form that gives its carrier to the bands. A layer's band edges are calculated apart, in the same functional on a k-mesh, and lined up by the potential at its inner atoms. They are the bulk material's, and lack a thin layer's confinement, though a monolayer's are those of the lone sheet. A crystal's have r²SCAN's shift from spin–orbit coupling, which nothing else has, and a glass's lie in the tails of its bands. Against 10 measured levels of dangling bonds at Si and SiC under SiO₂, HSE06 was 0.58 eV off on average (28% of the gap). That failed our check, as it did no better between like cases than predicting no change. On Si its +1/0 levels were on average 0.31 eV too low (28%), and its 0/−1 levels 0.13 eV too high (12%). On SiC those of a C adatom over a second-layer C, which may not be the measured centre, were 2.01 eV too high (62%). Against 46 measured levels of main-group defects in bulk crystals, placed in the middle of such stacks' channels, HSE06 gave a value for 43, and was 0.13 eV off on average (7% of the gap). That missed our marks, but beat predicting no change between like cases. Against 24 measured levels of transition metals placed likewise, HSE06 was 0.18 eV off on average (13% of the gap). That passed our check. Against 9 measured levels in insulators, which are less surely assigned, HSE06 gave a value for 7, and was 0.54 eV off on average (8% of the insulator's calculated gap), mostly too low. That missed our marks, but beat predicting no change between like cases. Against 36 measured valence offsets at insulators, HSE06 was 0.73 eV off on average (36% of their size), mostly too low. That missed our marks, but beat predicting no change between like cases. HSE06's isotropic hyperfine couplings were a median of 22% from 9 measured ones. That missed our marks, but beat predicting no change between like cases."], "members": [{"member": "in charge +1, 5.8 Å into the amorphous Al₂O₃ from interface 2, the lower (001) face of Ge under Al₂O₃; in charge −1, 5.1 Å into the amorphous Al₂O₃ from interface 1, the upper (001) face of Ge under Al₂O₃ (started beside O164)", "note": "In HSE06 these atoms have left their sites in the clean stack, by up to 1.5 Å: in charge +1, Al226. The energies and levels of such a charge include that rearrangement.", "HSE06": 1.74, "HISS": 1.97, "TASK": 1.53, "r²SCAN": 1.45}, {"member": "in charge +1, 1.2 Å into the amorphous Al₂O₃ from interface 2, the lower (001) face of Ge under Al₂O₃; in charge −1, 1.6 Å into the amorphous Al₂O₃ from interface 2, the lower (001) face of Ge under Al₂O₃ (started beside O108)", "note": "In HSE06's charge 0 and −1 the H is no atom or hydride, but still a proton on an anion, and each electron beyond charge +1 lies on the stack's own atoms beside it.", "HSE06": 0.62, "HISS": 0.8, "TASK": 0.41, "r²SCAN": 0.41}, {"member": "in charge +1, 1.3 Å into the amorphous Al₂O₃ from interface 2, the lower (001) face of Ge under Al₂O₃; in charge −1, 1.4 Å into the amorphous Al₂O₃ from interface 2, the lower (001) face of Ge under Al₂O₃ (started beside O127)", "note": "In HSE06's charge −1 the H is no atom or hydride, but still a proton on an anion, and each electron beyond charge +1 lies on the stack's own atoms beside it. A cell of twice the area moves HSE06's energy of charge −1 by +0.16 eV, so the values aren't converged to better than that.", "HSE06": 0.64, "HISS": 0.89, "TASK": 0.65, "r²SCAN": 0.41}, {"member": "in charge +1, 0.6 Å into the amorphous Al₂O₃ from interface 2, the lower (001) face of Ge under Al₂O₃; in charge −1, 1.6 Å into the amorphous Al₂O₃ from interface 2, the lower (001) face of Ge under Al₂O₃ (started beside O112)", "note": "In HSE06's charge 0 the defect's rebonding has left Ge24 short of a bond, about 5 Å away and 3.5 Å into the Ge from interface 2, the lower (001) face of Ge under Al₂O₃. In charge 0 an unpaired electron is centred there. A carrier on such an atom counts as staying at the defect, but the place given and the model of the images don't follow it there. In HSE06's charge −1 the H is no atom or hydride, but still a proton on an anion, and each electron beyond charge +1 lies on the stack's own atoms beside it.", "HSE06": 0.42, "HISS": 0.6, "TASK": 0.19, "r²SCAN": 0.18}, {"member": "in charge +1, 0.4 Å into the amorphous Al₂O₃ from interface 2, the lower (001) face of Ge under Al₂O₃; in charge −1, 1.4 Å into the Ge from interface 2, the lower (001) face of Ge under Al₂O₃ (started beside Ge19)", "note": "In charge +1 the atoms ended in different forms in HSE06 and r²SCAN, so part of their difference is one of structure.", "HSE06": 0.97, "HISS": 1.22, "TASK": 0.89, "r²SCAN": 0.69}, {"member": "in charge +1, 0.0 Å into the amorphous Al₂O₃ from interface 2, the lower (001) face of Ge under Al₂O₃; in charge −1, 1.0 Å into the Ge from interface 2, the lower (001) face of Ge under Al₂O₃ (started beside Ge2)", "HSE06": 0.82, "HISS": 1.03, "TASK": 0.61, "r²SCAN": 0.54}, {"member": "in charge +1, 7.0 Å into the Ge from interface 2, the lower (001) face of Ge under Al₂O₃; in charge −1, 7.6 Å into the Ge from interface 2, the lower (001) face of Ge under Al₂O₃ (started beside Ge42)", "HSE06": 0.32, "r²SCAN": 0.15}]}, {"quantity": "the formation energy of charge +1, in eV, with atoms exchanged with their elements and the Fermi level at the valence edge of Ge", "methods_and_checks": ["Plane-wave PAW DFT, with waves that fade out about a cutoff of 510 eV and end at 561, the one k-point (¼, ¼, ¼) and 0.01 eV of Gaussian smearing. The meta-GGA r²SCAN and the screened hybrid HSE06 each relaxed all the atoms, at a fixed lattice. Each cell is a periodic stack of 200 to 350 atoms or so, and a charge's images are corrected for in a model of layered dielectrics. Each charge has the lowest form that a search found near that site with the charge kept at the defect. Where a level lies outside the stack's gap, one of its charges is only metastable, and may lie several eV over a form that gives its carrier to the bands. A layer's band edges are calculated apart, in the same functional on a k-mesh, and lined up by the potential at its inner atoms. They are the bulk material's, and lack a thin layer's confinement, though a monolayer's are those of the lone sheet. A crystal's have r²SCAN's shift from spin–orbit coupling, which nothing else has, and a glass's lie in the tails of its bands. Against 10 measured levels of dangling bonds at Si and SiC under SiO₂, HSE06 was 0.58 eV off on average (28% of the gap). That failed our check, as it did no better between like cases than predicting no change. On Si its +1/0 levels were on average 0.31 eV too low (28%), and its 0/−1 levels 0.13 eV too high (12%). On SiC those of a C adatom over a second-layer C, which may not be the measured centre, were 2.01 eV too high (62%). Against 46 measured levels of main-group defects in bulk crystals, placed in the middle of such stacks' channels, HSE06 gave a value for 43, and was 0.13 eV off on average (7% of the gap). That missed our marks, but beat predicting no change between like cases. Against 24 measured levels of transition metals placed likewise, HSE06 was 0.18 eV off on average (13% of the gap). That passed our check. Against 9 measured levels in insulators, which are less surely assigned, HSE06 gave a value for 7, and was 0.54 eV off on average (8% of the insulator's calculated gap), mostly too low. That missed our marks, but beat predicting no change between like cases. Against 36 measured valence offsets at insulators, HSE06 was 0.73 eV off on average (36% of their size), mostly too low. That missed our marks, but beat predicting no change between like cases. HSE06's isotropic hyperfine couplings were a median of 22% from 9 measured ones. That missed our marks, but beat predicting no change between like cases."], "members": [{"member": "5.8 Å into the amorphous Al₂O₃ from interface 2, the lower (001) face of Ge under Al₂O₃ (started beside O164)", "note": "In HSE06 these atoms have left their sites in the clean stack, by up to 1.5 Å: in charge +1, Al226. The energies and levels of such a charge include that rearrangement.", "HSE06": -1.21, "HISS": -1.4, "r²SCAN": -0.89}, {"member": "1.3 Å into the amorphous Al₂O₃ from interface 2, the lower (001) face of Ge under Al₂O₃ (started beside O127)", "note": "In HSE06's charge −1 the H is no atom or hydride, but still a proton on an anion, and each electron beyond charge +1 lies on the stack's own atoms beside it. A cell of twice the area moves HSE06's energy of charge −1 by +0.16 eV, so the values aren't converged to better than that.", "HSE06": -0.84, "HISS": -0.99, "r²SCAN": -0.57}, {"member": "1.2 Å into the amorphous Al₂O₃ from interface 2, the lower (001) face of Ge under Al₂O₃ (started beside O108)", "note": "In HSE06's charge 0 and −1 the H is no atom or hydride, but still a proton on an anion, and each electron beyond charge +1 lies on the stack's own atoms beside it.", "HSE06": -0.99, "HISS": -1.21, "r²SCAN": -0.76}, {"member": "0.6 Å into the amorphous Al₂O₃ from interface 2, the lower (001) face of Ge under Al₂O₃ (started beside O112)", "note": "In HSE06's charge 0 the defect's rebonding has left Ge24 short of a bond, about 5 Å away and 3.5 Å into the Ge from interface 2, the lower (001) face of Ge under Al₂O₃. In charge 0 an unpaired electron is centred there. A carrier on such an atom counts as staying at the defect, but the place given and the model of the images don't follow it there. In HSE06's charge −1 the H is no atom or hydride, but still a proton on an anion, and each electron beyond charge +1 lies on the stack's own atoms beside it.", "HSE06": -0.59, "HISS": -0.82, "r²SCAN": -0.3}, {"member": "0.4 Å into the amorphous Al₂O₃ from interface 2, the lower (001) face of Ge under Al₂O₃ (started beside Ge19)", "note": "In charge +1 the atoms ended in different forms in HSE06 and r²SCAN, so part of their difference is one of structure.", "HSE06": -0.44, "HISS": -0.68, "r²SCAN": -0.12}, {"member": "0.0 Å into the amorphous Al₂O₃ from interface 2, the lower (001) face of Ge under Al₂O₃ (started beside Ge2)", "HSE06": -0.71, "HISS": -0.93, "r²SCAN": -0.42}, {"member": "7.0 Å into the Ge from interface 2, the lower (001) face of Ge under Al₂O₃ (started beside Ge42)", "HSE06": 1.29, "HISS": 1.16, "r²SCAN": 1.41}], "agreement": {"margin": 0.05, "all methods": {"on_each_member's_sign": {"agree": 7, "disagree": 0}, "on_each_pair's_order": {"agree": 21, "disagree": 0}}, "HISS against HSE06": {"on_each_member's_sign": {"agree": 7, "disagree": 0}, "on_each_pair's_order": {"agree": 21, "disagree": 0}, "mean_difference": -0.197, "mean_absolute_difference_as_percent_of_the_mean_size": 22.7, "mean_absolute_difference_in_changes_between_members_as_percent_of_their_mean_size": 5.9}, "r²SCAN against HSE06": {"on_each_member's_sign": {"agree": 7, "disagree": 0}, "on_each_pair's_order": {"agree": 21, "disagree": 0}, "mean_difference": 0.263, "mean_absolute_difference_as_percent_of_the_mean_size": 30.3, "mean_absolute_difference_in_changes_between_members_as_percent_of_their_mean_size": 9.0}}}, {"quantity": "the formation energy of charge 0, in eV, with atoms exchanged with their elements", "methods_and_checks": ["Plane-wave PAW DFT, with waves that fade out about a cutoff of 510 eV and end at 561, the one k-point (¼, ¼, ¼) and 0.01 eV of Gaussian smearing. The meta-GGA r²SCAN and the screened hybrid HSE06 each relaxed all the atoms, at a fixed lattice. Each cell is a periodic stack of 200 to 350 atoms or so, and a charge's images are corrected for in a model of layered dielectrics. Each charge has the lowest form that a search found near that site with the charge kept at the defect. Where a level lies outside the stack's gap, one of its charges is only metastable, and may lie several eV over a form that gives its carrier to the bands. A layer's band edges are calculated apart, in the same functional on a k-mesh, and lined up by the potential at its inner atoms. They are the bulk material's, and lack a thin layer's confinement, though a monolayer's are those of the lone sheet. A crystal's have r²SCAN's shift from spin–orbit coupling, which nothing else has, and a glass's lie in the tails of its bands. Against 10 measured levels of dangling bonds at Si and SiC under SiO₂, HSE06 was 0.58 eV off on average (28% of the gap). That failed our check, as it did no better between like cases than predicting no change. On Si its +1/0 levels were on average 0.31 eV too low (28%), and its 0/−1 levels 0.13 eV too high (12%). On SiC those of a C adatom over a second-layer C, which may not be the measured centre, were 2.01 eV too high (62%). Against 46 measured levels of main-group defects in bulk crystals, placed in the middle of such stacks' channels, HSE06 gave a value for 43, and was 0.13 eV off on average (7% of the gap). That missed our marks, but beat predicting no change between like cases. Against 24 measured levels of transition metals placed likewise, HSE06 was 0.18 eV off on average (13% of the gap). That passed our check. Against 9 measured levels in insulators, which are less surely assigned, HSE06 gave a value for 7, and was 0.54 eV off on average (8% of the insulator's calculated gap), mostly too low. That missed our marks, but beat predicting no change between like cases. Against 36 measured valence offsets at insulators, HSE06 was 0.73 eV off on average (36% of their size), mostly too low. That missed our marks, but beat predicting no change between like cases. HSE06's isotropic hyperfine couplings were a median of 22% from 9 measured ones. That missed our marks, but beat predicting no change between like cases."], "members": [{"member": "2.2 Å into the amorphous Al₂O₃ from interface 2, the lower (001) face of Ge under Al₂O₃ (started beside O108)", "note": "In HSE06's charge 0 and −1 the H is no atom or hydride, but still a proton on an anion, and each electron beyond charge +1 lies on the stack's own atoms beside it.", "HSE06": 0.04, "HISS": 0.0, "r²SCAN": 0.06}, {"member": "0.5 Å into the amorphous Al₂O₃ from interface 2, the lower (001) face of Ge under Al₂O₃ (started beside O127)", "note": "In HSE06's charge −1 the H is no atom or hydride, but still a proton on an anion, and each electron beyond charge +1 lies on the stack's own atoms beside it. A cell of twice the area moves HSE06's energy of charge −1 by +0.16 eV, so the values aren't converged to better than that.", "HSE06": 1.02, "HISS": 1.06, "r²SCAN": 0.87}, {"member": "0.3 Å into the Ge from interface 2, the lower (001) face of Ge under Al₂O₃ (started beside O112)", "note": "In HSE06's charge 0 the defect's rebonding has left Ge24 short of a bond, about 5 Å away and 3.5 Å into the Ge from interface 2, the lower (001) face of Ge under Al₂O₃. In charge 0 an unpaired electron is centred there. A carrier on such an atom counts as staying at the defect, but the place given and the model of the images don't follow it there. In HSE06's charge −1 the H is no atom or hydride, but still a proton on an anion, and each electron beyond charge +1 lies on the stack's own atoms beside it.", "HSE06": 1.71, "HISS": 1.72, "r²SCAN": 1.6}, {"member": "2.2 Å into the Ge from interface 2, the lower (001) face of Ge under Al₂O₃ (started beside Ge19)", "note": "In charge +1 the atoms ended in different forms in HSE06 and r²SCAN, so part of their difference is one of structure.", "HSE06": 1.24, "HISS": 1.25, "r²SCAN": 1.11}, {"member": "7.0 Å into the Ge from interface 2, the lower (001) face of Ge under Al₂O₃ (started beside Ge42)", "HSE06": 1.85, "HISS": 1.91, "r²SCAN": 1.73}], "agreement": {"margin": 0.05, "all methods": {"on_each_member's_sign": {"agree": 4, "disagree": 0, "too_close_to_tell": 1}, "on_each_pair's_order": {"agree": 10, "disagree": 0}}, "HISS against HSE06": {"on_each_member's_sign": {"agree": 4, "disagree": 0, "too_close_to_tell": 1}, "on_each_pair's_order": {"agree": 10, "disagree": 0}, "mean_difference": 0.016, "mean_absolute_difference_as_percent_of_the_mean_size": 2.7, "mean_absolute_difference_in_changes_between_members_as_percent_of_their_mean_size": 5.3}, "r²SCAN against HSE06": {"on_each_member's_sign": {"agree": 4, "disagree": 0, "too_close_to_tell": 1}, "on_each_pair's_order": {"agree": 10, "disagree": 0}, "mean_difference": -0.098, "mean_absolute_difference_as_percent_of_the_mean_size": 9.0, "mean_absolute_difference_in_changes_between_members_as_percent_of_their_mean_size": 8.4}}}, {"quantity": "the level 0/−1, in eV over the valence edge of Ge", "methods_and_checks": ["Plane-wave PAW DFT, with waves that fade out about a cutoff of 510 eV and end at 561, the one k-point (¼, ¼, ¼) and 0.01 eV of Gaussian smearing. The meta-GGA r²SCAN and the screened hybrid HSE06 each relaxed all the atoms, at a fixed lattice. Each cell is a periodic stack of 200 to 350 atoms or so, and a charge's images are corrected for in a model of layered dielectrics. Each charge has the lowest form that a search found near that site with the charge kept at the defect. Where a level lies outside the stack's gap, one of its charges is only metastable, and may lie several eV over a form that gives its carrier to the bands. A layer's band edges are calculated apart, in the same functional on a k-mesh, and lined up by the potential at its inner atoms. They are the bulk material's, and lack a thin layer's confinement, though a monolayer's are those of the lone sheet. A crystal's have r²SCAN's shift from spin–orbit coupling, which nothing else has, and a glass's lie in the tails of its bands. Against 10 measured levels of dangling bonds at Si and SiC under SiO₂, HSE06 was 0.58 eV off on average (28% of the gap). That failed our check, as it did no better between like cases than predicting no change. On Si its +1/0 levels were on average 0.31 eV too low (28%), and its 0/−1 levels 0.13 eV too high (12%). On SiC those of a C adatom over a second-layer C, which may not be the measured centre, were 2.01 eV too high (62%). Against 46 measured levels of main-group defects in bulk crystals, placed in the middle of such stacks' channels, HSE06 gave a value for 43, and was 0.13 eV off on average (7% of the gap). That missed our marks, but beat predicting no change between like cases. Against 24 measured levels of transition metals placed likewise, HSE06 was 0.18 eV off on average (13% of the gap). That passed our check. Against 9 measured levels in insulators, which are less surely assigned, HSE06 gave a value for 7, and was 0.54 eV off on average (8% of the insulator's calculated gap), mostly too low. That missed our marks, but beat predicting no change between like cases. Against 36 measured valence offsets at insulators, HSE06 was 0.73 eV off on average (36% of their size), mostly too low. That missed our marks, but beat predicting no change between like cases. HSE06's isotropic hyperfine couplings were a median of 22% from 9 measured ones. That missed our marks, but beat predicting no change between like cases."], "members": [{"member": "in charge 0, 2.2 Å into the amorphous Al₂O₃ from interface 2, the lower (001) face of Ge under Al₂O₃; in charge −1, 1.6 Å into the amorphous Al₂O₃ from interface 2, the lower (001) face of Ge under Al₂O₃ (started beside O108)", "note": "In HSE06 these two charges are never the lowest together. In HSE06's charge 0 and −1 the H is no atom or hydride, but still a proton on an anion, and each electron beyond charge +1 lies on the stack's own atoms beside it.", "HSE06": 0.21, "HISS": 0.39, "TASK": -0.34, "r²SCAN": -0.01}, {"member": "in charge 0, 0.5 Å into the amorphous Al₂O₃ from interface 2, the lower (001) face of Ge under Al₂O₃; in charge −1, 1.4 Å into the amorphous Al₂O₃ from interface 2, the lower (001) face of Ge under Al₂O₃ (started beside O127)", "note": "In HSE06 these two charges are never the lowest together. In HSE06's charge −1 the H is no atom or hydride, but still a proton on an anion, and each electron beyond charge +1 lies on the stack's own atoms beside it. A cell of twice the area moves HSE06's energy of charge −1 by +0.16 eV, so the values aren't converged to better than that.", "HSE06": -0.57, "HISS": -0.27, "TASK": -0.19, "r²SCAN": -0.63}, {"member": "in charge 0, 0.3 Å into the Ge from interface 2, the lower (001) face of Ge under Al₂O₃; in charge −1, 1.6 Å into the amorphous Al₂O₃ from interface 2, the lower (001) face of Ge under Al₂O₃ (started beside O112)", "note": "In HSE06 these two charges are never the lowest together. In HSE06's charge 0 the defect's rebonding has left Ge24 short of a bond, about 5 Å away and 3.5 Å into the Ge from interface 2, the lower (001) face of Ge under Al₂O₃. In charge 0 an unpaired electron is centred there. A carrier on such an atom counts as staying at the defect, but the place given and the model of the images don't follow it there. In HSE06's charge −1 the H is no atom or hydride, but still a proton on an anion, and each electron beyond charge +1 lies on the stack's own atoms beside it.", "HSE06": -1.46, "HISS": -1.33, "TASK": -1.63, "r²SCAN": -1.55}, {"member": "in charge 0, 2.2 Å into the Ge from interface 2, the lower (001) face of Ge under Al₂O₃; in charge −1, 1.4 Å into the Ge from interface 2, the lower (001) face of Ge under Al₂O₃ (started beside Ge19)", "note": "In HSE06 these two charges are never the lowest together. In charge +1 the atoms ended in different forms in HSE06 and r²SCAN, so part of their difference is one of structure.", "HSE06": 0.26, "HISS": 0.51, "TASK": 0.34, "r²SCAN": 0.16}, {"member": "in charge 0, 7.0 Å into the Ge from interface 2, the lower (001) face of Ge under Al₂O₃; in charge −1, 7.6 Å into the Ge from interface 2, the lower (001) face of Ge under Al₂O₃ (started beside Ge42)", "note": "In HSE06 these two charges are never the lowest together.", "HSE06": 0.08, "HISS": 0.34, "TASK": 0.11, "r²SCAN": -0.02}], "agreement": {"margin": 0.05, "HISS against HSE06": {"on_each_member's_sign": {"agree": 5, "disagree": 0}, "on_each_pair's_order": {"agree": 8, "disagree": 0, "too_close_to_tell": 2}, "mean_difference": 0.224, "mean_absolute_difference_as_percent_of_the_mean_size": 43.4, "mean_absolute_difference_in_changes_between_members_as_percent_of_their_mean_size": 10.0}, "TASK against HSE06": {"on_each_member's_sign": {"agree": 4, "disagree": 1}, "on_each_pair's_order": {"agree": 7, "disagree": 2, "too_close_to_tell": 1}, "mean_difference": -0.046, "mean_absolute_difference_as_percent_of_the_mean_size": 46.9, "mean_absolute_difference_in_changes_between_members_as_percent_of_their_mean_size": 50.0}, "r²SCAN against HSE06": {"on_each_member's_sign": {"agree": 3, "disagree": 0, "too_close_to_tell": 2}, "on_each_pair's_order": {"agree": 8, "disagree": 0, "too_close_to_tell": 2}, "mean_difference": -0.114, "mean_absolute_difference_as_percent_of_the_mean_size": 22.1, "mean_absolute_difference_in_changes_between_members_as_percent_of_their_mean_size": 7.8}}}, {"quantity": "the level +1/0, in eV over the valence edge of Ge", "methods_and_checks": ["Plane-wave PAW DFT, with waves that fade out about a cutoff of 510 eV and end at 561, the one k-point (¼, ¼, ¼) and 0.01 eV of Gaussian smearing. The meta-GGA r²SCAN and the screened hybrid HSE06 each relaxed all the atoms, at a fixed lattice. Each cell is a periodic stack of 200 to 350 atoms or so, and a charge's images are corrected for in a model of layered dielectrics. Each charge has the lowest form that a search found near that site with the charge kept at the defect. Where a level lies outside the stack's gap, one of its charges is only metastable, and may lie several eV over a form that gives its carrier to the bands. A layer's band edges are calculated apart, in the same functional on a k-mesh, and lined up by the potential at its inner atoms. They are the bulk material's, and lack a thin layer's confinement, though a monolayer's are those of the lone sheet. A crystal's have r²SCAN's shift from spin–orbit coupling, which nothing else has, and a glass's lie in the tails of its bands. Against 10 measured levels of dangling bonds at Si and SiC under SiO₂, HSE06 was 0.58 eV off on average (28% of the gap). That failed our check, as it did no better between like cases than predicting no change. On Si its +1/0 levels were on average 0.31 eV too low (28%), and its 0/−1 levels 0.13 eV too high (12%). On SiC those of a C adatom over a second-layer C, which may not be the measured centre, were 2.01 eV too high (62%). Against 46 measured levels of main-group defects in bulk crystals, placed in the middle of such stacks' channels, HSE06 gave a value for 43, and was 0.13 eV off on average (7% of the gap). That missed our marks, but beat predicting no change between like cases. Against 24 measured levels of transition metals placed likewise, HSE06 was 0.18 eV off on average (13% of the gap). That passed our check. Against 9 measured levels in insulators, which are less surely assigned, HSE06 gave a value for 7, and was 0.54 eV off on average (8% of the insulator's calculated gap), mostly too low. That missed our marks, but beat predicting no change between like cases. Against 36 measured valence offsets at insulators, HSE06 was 0.73 eV off on average (36% of their size), mostly too low. That missed our marks, but beat predicting no change between like cases. HSE06's isotropic hyperfine couplings were a median of 22% from 9 measured ones. That missed our marks, but beat predicting no change between like cases."], "members": [{"member": "in charge +1, 1.2 Å into the amorphous Al₂O₃ from interface 2, the lower (001) face of Ge under Al₂O₃; in charge 0, 2.2 Å into the amorphous Al₂O₃ from interface 2, the lower (001) face of Ge under Al₂O₃ (started beside O108)", "note": "In HSE06 these two charges are never the lowest together. In HSE06's charge 0 and −1 the H is no atom or hydride, but still a proton on an anion, and each electron beyond charge +1 lies on the stack's own atoms beside it.", "HSE06": 1.03, "HISS": 1.21, "TASK": 1.16, "r²SCAN": 0.83}, {"member": "in charge +1, 1.3 Å into the amorphous Al₂O₃ from interface 2, the lower (001) face of Ge under Al₂O₃; in charge 0, 0.5 Å into the amorphous Al₂O₃ from interface 2, the lower (001) face of Ge under Al₂O₃ (started beside O127)", "note": "In HSE06 these two charges are never the lowest together. In HSE06's charge −1 the H is no atom or hydride, but still a proton on an anion, and each electron beyond charge +1 lies on the stack's own atoms beside it. A cell of twice the area moves HSE06's energy of charge −1 by +0.16 eV, so the values aren't converged to better than that.", "HSE06": 1.86, "HISS": 2.05, "TASK": 1.5, "r²SCAN": 1.44}, {"member": "in charge +1, 0.6 Å into the amorphous Al₂O₃ from interface 2, the lower (001) face of Ge under Al₂O₃; in charge 0, 0.3 Å into the Ge from interface 2, the lower (001) face of Ge under Al₂O₃ (started beside O112)", "note": "In HSE06 these two charges are never the lowest together. In HSE06's charge 0 the defect's rebonding has left Ge24 short of a bond, about 5 Å away and 3.5 Å into the Ge from interface 2, the lower (001) face of Ge under Al₂O₃. In charge 0 an unpaired electron is centred there. A carrier on such an atom counts as staying at the defect, but the place given and the model of the images don't follow it there. In HSE06's charge −1 the H is no atom or hydride, but still a proton on an anion, and each electron beyond charge +1 lies on the stack's own atoms beside it.", "HSE06": 2.31, "HISS": 2.54, "TASK": 2.01, "r²SCAN": 1.9}, {"member": "in charge +1, 0.4 Å into the amorphous Al₂O₃ from interface 2, the lower (001) face of Ge under Al₂O₃; in charge 0, 2.2 Å into the Ge from interface 2, the lower (001) face of Ge under Al₂O₃ (started beside Ge19)", "note": "In HSE06 these two charges are never the lowest together. In charge +1 the atoms ended in different forms in HSE06 and r²SCAN, so part of their difference is one of structure.", "HSE06": 1.68, "HISS": 1.93, "TASK": 1.44, "r²SCAN": 1.23}, {"member": "in charge +1, 7.0 Å into the Ge from interface 2, the lower (001) face of Ge under Al₂O₃; in charge 0, 7.0 Å into the Ge from interface 2, the lower (001) face of Ge under Al₂O₃ (started beside Ge42)", "note": "In HSE06 these two charges are never the lowest together.", "TASK": 0.5}]}]}